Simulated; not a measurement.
{"formula": "ZrP2O7", "space_group": "Pnnm", "property": "point defect", "of": {"defect": "F on O's site", "site": ["O", "8h", 0.198, 0.933, 0.2691]}, "method": {"name": "r²SCAN supercell at one k-point, searched from several starting structures in PBEsol, corrected for its size, and set against HSE06's band edges", "program": "VASP 6.6.1, with our DFT code for the band edges and the permittivity, and pydefect 0.10.1 for the correction"}, "notes": ["The remaining notes are on the crystal's structure and ground state.", "A real form can lie above another if it is made at high pressure or temperature. DFT can also misrank two forms, as r²SCAN puts rutile above anatase, and hcp Co above bcc.", "The gap in r²SCAN is typically 20 to 30% too narrow, by our tests."], "caution": "Some of these results are doubtful; see the notes after them.", "values": {"host_band_gap_eV": 6.07, "stable_charges": [1, -1], "transition_levels": [{"charges": "+1/-1", "above_valence_band_eV": 4.0, "below_conduction_band_eV": 2.07}], "formation_energy_with_fermi_level_at_valence_band_top_eV": {"+1": -2.67, "0": 1.96, "-1": 5.33}, "formation_energy_with_fermi_level_in_mid_gap_eV": 0.36, "growth_for_these_energies": {"favours_the_defect": "most", "chemical_potentials_from_elements_at_0_K_eV": {"F": -3.71, "O": -3.29}, "in_equilibrium_with": ["elemental P", "solid ZrF₄ from the Materials Project", "solid ZrP₂O₆F₂ from OQMD"]}}, "structure": {"cell": {"a": 6.797, "b": 8.482, "c": 5.442}, "sites": [["Zr", "2a", 0, 0, 0], ["P", "4g", 0.1889, 0.3932, 0], ["O", "2c", 0, 0.5, 0], ["O", "4g", 0.1189, 0.2242, 0], ["O", "8h", 0.198, 0.933, 0.2691]], "relaxed_in": "r²SCAN", "starting_structure": "a measured one from the Crystallography Open Database"}, "ground_state": {"method": "r²SCAN", "program": "our DFT code", "energy_above_hull_meV_per_atom": 19, "magnetic_order": "none"}, "notes_on_the_results": {"notes": ["The perfect crystal gains by a distortion that a defect or a carrier set off in another calculation, so it is probably unstable at 0 K, and these numbers are for the undistorted form.", "Charges from +1 to −1 were calculated, in a supercell of 80 atoms whose images lie 10.9 Å apart. There, at one mean-value k-point, away from Γ, VASP relaxed 15 defect structures with PBEsol, and then, with r²SCAN, the best at each charge that the defect held. A relaxation stops, often at its first step in the second functional, once it is predicted to gain under 4 meV more in the first or 8 meV in the second, and that gain is counted. One that runs out of steps may have up to 50 meV left. The size correction (after Kumagai and Oba) uses a static permittivity of 7.8 to 8.3 by axis. Of three sites it is on the one that is lowest at a charge of +1, by 0.06 and 1.14 eV in PBEsol. Its other charges were started only there, and on another site its levels may differ.", "Aligned by the mean electrostatic potential, HSE06's valence-band top lies 0.82 eV below r²SCAN's, and its conduction-band bottom 0.35 eV above r²SCAN's, whose gap is 4.90 eV with the supercell's settings. Unless it is said below, a deep level stays put while those edges move, so its depth changes by that edge's shift.", "The level (+1/−1) takes more than one electron at once (negative U), and there the charge 0 lies 0.63 eV higher.", "At a charge of +1, it has 1 P at 1.59 Å, where O had 1 P at 1.51 Å and 1 Zr at 2.07 Å (of which 1 Zr is now 2.45 Å away). At a charge of −1, it has 1 Zr at 1.90 Å, where O had 1 P at 1.51 Å and 1 Zr at 2.07 Å (of which 1 P is now 3.20 Å away), and one P atom has moved 1.6 Å away from the defect's site.", "F₂ and O₂ are taken as no richer than at 1000 K and 1 bar, and all else is at 0 K. With the Fermi level less than 2.67 eV above the valence-band top, or less than 0.74 eV below the conduction-band bottom, its energy is below zero, so it would form until it had pushed the Fermi level back.", "Only the nearest neighbours are listed, so longer bonds may be left out. HSE06 often makes so wide a gap too narrow, by a few tenths of an eV or, in the widest, by over 2 eV, so levels may lie further from one edge or both than is given, and one just inside the true gap may be missed. The edges' error also passes into the formation energies of charged states, and of those with a shallow or localised carrier.", "The remaining notes are on the crystal's structure and ground state.", "Its volume ends 6% larger than in the measured structure from which it began, which is beyond the usual error.", "The crystal lies 19 meV per atom above another structure of this formula, one built by analogy with a form of HfP₂O₇, in space group P2_1/c."], "on_the_method": {"known_error": "Twenty donors' levels were 0.15 eV from measured ones on average, but the seven deeper than 0.1 eV were 0.4 off and the worst 1.4; formation energies were 0.5 eV off for Schottky and Frenkel pairs, nearly all in halides, and a like calculation of neutral oxygen vacancies was 0.8 eV off."}}, "run_times": {"this_property": ["Our DFT code, r²SCAN single point (20 atoms, 36 k-points): 9 s on 4 vCPUs (Intel Xeon).", "Our DFT code, HSE06 single point with band energies (20 atoms, 24 k-points, bands at 3 k-points): 65 s on 16 vCPUs (Intel Xeon).", "Our DFT code, r²SCAN single point with band energies (20 atoms, 90 k-points, bands at 4 k-points): 20 s on 4 vCPUs (Intel Xeon).", "Our DFT code, r²SCAN DFPT Γ-point phonons, permittivity and Born charges with their ground state (20 atoms, 36 k-points, further k-points of its own for the field's response): 35 s on 16 vCPUs (AMD EPYC).", "pydefect, finite-size charge corrections, 13 runs: 2 to 4 s each on 4 vCPUs (AMD EPYC), summing to 39 s.", "Its runs, timed or not, include those on the perfect crystal, and any on an element, but not those behind its hull of competing phases."]}}